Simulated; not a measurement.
{"formula": "Ba2YCu3O6F", "space_group": "Pmmm", "property": "magnetic ordering temperature, exchange couplings and magnons", "method": {"name": "r²SCAN linear response, with a classical Monte Carlo", "program": "The DFT code and UppASD 6.0.2", "known_error": "On insulators it came within a fifth of the measured ordering temperature for 10 of 16 in our first test, but within a quarter for only 3 of 11 in a second, where it gave 0.5 to 5 times the measured one."}, "notes": ["The spins are turned slightly, with all the electrons free to relax, and the energy is mapped on E = −Σ J e·e over pairs of unit vectors, so a positive J favours parallel spins.", "The response is on a k-mesh of 72 points, with 272 empty bands and a smearing of 0.05 eV.", "The response leaves out the U with which the crystal was relaxed.", "The Curie–Weiss temperature is much rougher than an ordering temperature, and can have the wrong sign where couplings compete.", "A coupling's neighbours are the number of such pairs that an atom of its first site has, on average.", "With the same couplings, quantum spins S would have mean-field and Curie–Weiss temperatures (S + 1)/S times as large as these classical ones.", "On Cu, r²SCAN's magnons are probably too high, as Sr₂CuO₂Cl₂'s are by over half.", "An element's sites are numbered as they come in the structure.", "The remaining notes are on the crystal's structure and ground state.", "In our tests on ten oxides and oxychlorides of divalent Cu, the gap in r²SCAN with a U missed measured ones by 0.4 eV on average, and was from 1.0 too narrow to 0.4 too wide.", "r²SCAN+U can choose the wrong magnetic order, or give one to a crystal that really has none."], "caution": "Some of these results are doubtful; see the notes after them.", "structure": {"cell": {"a": 3.808, "b": 3.944, "c": 11.876}, "sites": [["Ba", "2q", 0, 0, 0.3037], ["Y", "1a", 0, 0, 0], ["Cu", "1h", 0.5, 0.5, 0.5], ["Cu", "2t", 0.5, 0.5, 0.1385], ["O", "2r", 0, 0.5, 0.1191], ["O", "2s", 0.5, 0, 0.1212], ["O", "2t", 0.5, 0.5, 0.3436], ["F", "1d", 0.5, 0, 0.5]], "relaxed_in": "r²SCAN+U (U = 3 eV on Cu)", "starting_structure": "a calculated one from the Alexandria database"}, "values": {"neel_temperature_K": 230, "mean_field_temperature_K": 385, "curie_weiss_temperature_K": -316, "model_keeps_the_order": true, "magnon_bandwidth_meV": 424, "fastest_magnon_speed_km_per_s": 170, "slowest_magnon_speed_km_per_s": 47, "mean_spins_with_what_they_induce_μB": {"Cu1": 0.63, "Cu2": 0.64}, "chief_couplings": [{"pair": "Cu2–Cu2", "distance_Å": 3.29, "neighbours": 1, "spins": "opposed", "J_meV": -2.1}, {"pair": "Cu2–Cu2", "distance_Å": 3.81, "neighbours": 2, "spins": "opposed", "J_meV": -15.7}, {"pair": "Cu2–Cu2", "distance_Å": 3.94, "neighbours": 2, "spins": "opposed", "J_meV": -22.4}, {"pair": "Cu2–Cu2", "distance_Å": 5.48, "neighbours": 4, "spins": "parallel", "J_meV": 5.3}, {"pair": "Cu2–Cu2", "distance_Å": 7.62, "neighbours": 2, "spins": "parallel", "J_meV": -6.2}, {"pair": "Cu2–Cu2", "distance_Å": 7.89, "neighbours": 2, "spins": "parallel", "J_meV": -4.8}, {"pair": "Cu1–Cu1", "distance_Å": 3.81, "neighbours": 2, "spins": "opposed", "J_meV": 0.19}, {"pair": "Cu1–Cu1", "distance_Å": 3.94, "neighbours": 2, "spins": "opposed", "J_meV": -43.8}, {"pair": "Cu1–Cu2", "distance_Å": 4.29, "neighbours": 2, "spins": "parallel", "J_meV": 2.1}]}, "ground_state": {"method": "r²SCAN+U", "program": "dft", "energy_above_hull_meV_per_atom": 64, "magnetic_order": "antiferromagnetic"}, "notes_on_the_results": {"notes": ["In this calculation it is an insulator, with a gap of 0.40 eV. That is judged on a k-mesh, between whose points so narrow a gap may close.", "All of one atom's couplings add up to: Cu1 +102, Cu2 +96.8 meV. In such a sum each counts as positive where it favours this order. The model fades them out between 7 and 14 Å, and each sum is of the faded ones, though the chief couplings are given whole. In the model, parallel spins lie 90 meV per spin above this order, with the structure held.", "In the model this order is stable against every small turn, so no spiral, canting or other order lies lower.", "In one direction its order has next to no stiffness, since its layers or chains are hardly coupled or since couplings cancel, and a lone layer or chain of such spins never quite orders. So the Monte Carlo's figure is only an estimate: the temperature at which the order spreads across the finite sample that was simulated, or across one of its layers. Whether and where the real crystal orders would depend on its anisotropy and on quantum fluctuations, which are left out.", "The magnons are from linear spin-wave theory without anisotropy. The highest magnons lie above this calculation's gap of about 0.40 eV, though the theory assumes that they lie far below the electrons' own excitations. So their bandwidth may be far too high."]}, "run_times": {"this_property": ["r²SCAN single point (26 atoms, 48 k-points, spin-polarised, light settings): 26 s on 16 vCPUs (AMD EPYC).", "r²SCAN single point with exchange couplings (26 atoms, 72 k-points, spin-polarised): 12 min on 16 vCPUs (AMD EPYC).", "UppASD, classical Heisenberg Monte Carlo temperature scan with the model's ground state and spin waves (6 spins and 554 couplings per cell, supercells of some thousands of spins): 39 s on 16 vCPUs (AMD EPYC).", "Together these used 3.5 vCPU-hours."]}}